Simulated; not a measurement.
{"material": "amorphous Al₆₅Si₁₉La₁₆ oxide", "nominal_atomic_percent": {"Al": 25.05, "La": 6.17, "O": 61.46, "Si": 7.32}, "how_its_cells_were_made": "The learned potential PET-MAD-S 1.6 cooled 6 melts of about 97 atoms (starting temperature 3100 to 4000 K) at 69 to 88 K/ps, with its pressure corrected to DFT's, to 45% of their starting temperature, and then to 300 K in a few ps. VASP, in r²SCAN+rVV10 without spin, then relaxed each glass's atoms and volume at 0 K. Springs kept the hot anions from pairing. So fast a quench leaves more disorder than a real glass has, and the composition may really crystallise or unmix.", "cell": "Number 4 of 6. One cell's values scatter about the glass's.", "atoms_in_the_cell": {"Al": 24, "La": 6, "O": 59, "Si": 7}, "structure": {"method": "A learned potential's quench, last relaxed in r²SCAN+rVV10 by our DFT code.", "cubic_cell_side_angstrom": 10.582, "positions_angstrom": {"Al": [[5.47, 5.06, 9.2], [6.28, 2.1, 1.41], [8.89, 10.2, 3.41], [3.89, 5.29, 2.82], [7.84, 8.72, 10.42], [7.13, 3.39, 4.84], [0.22, 8.25, 1.84], [4.48, 8.08, 6.27], [3.23, 8.36, 3.51], [5.96, 5.8, 6.42], [9.29, 6.09, 0.84], [3.17, 10.13, 8.05], [6.69, 8.57, 7.85], [0.99, 8.77, 9.22], [10.12, 3.66, 3.83], [4.62, 2.38, 9.37], [2.8, 5.75, 5.26], [1.8, 0.04, 0.4], [3.62, 1.33, 1.59], [9.47, 6.57, 8.62], [8.96, 10.19, 8.1], [0.81, 0.8, 7.87], [0.68, 2.92, 0.79], [9.29, 1.81, 5.7]], "La": [[4.46, 8.17, 0.17], [7.93, 7.15, 4.03], [8.27, 3.38, 8.69], [2.46, 5.8, 8.6], [5.81, 1.04, 6.87], [0.79, 9.16, 5.32]], "O": [[4.8, 8.81, 2.87], [2.72, 8.53, 8.75], [4.78, 9.4, 7.35], [6.27, 8.88, 9.53], [8.0, 5.64, 2.0], [3.87, 4.36, 4.34], [5.35, 5.88, 2.06], [3.64, 1.93, 3.18], [9.04, 5.38, 9.86], [8.64, 2.78, 4.14], [7.79, 2.6, 6.38], [5.59, 2.49, 4.91], [3.43, 10.28, 0.92], [0.34, 6.35, 1.62], [1.3, 6.74, 5.77], [10.54, 9.51, 7.93], [6.24, 2.36, 8.68], [9.44, 7.53, 5.7], [4.69, 6.59, 9.09], [4.15, 6.29, 6.34], [1.16, 4.42, 10.49], [9.64, 1.21, 7.48], [3.31, 8.75, 5.19], [9.82, 5.47, 7.24], [6.28, 7.58, 6.35], [1.32, 2.48, 7.74], [1.65, 8.74, 2.93], [6.46, 4.65, 0.01], [9.59, 0.27, 4.86], [2.54, 4.59, 2.04], [1.67, 0.15, 9.26], [8.29, 7.92, 8.61], [0.36, 2.75, 5.28], [6.78, 5.13, 5.01], [7.23, 9.62, 3.8], [1.97, 10.57, 6.75], [9.15, 0.41, 1.89], [10.12, 1.93, 10.39], [5.85, 0.63, 2.23], [0.79, 9.19, 0.42], [3.08, 2.26, 5.69], [2.07, 4.53, 6.32], [6.57, 5.03, 7.83], [3.19, 6.61, 3.72], [7.65, 1.99, 0.37], [7.48, 10.04, 7.23], [8.66, 10.34, 9.92], [10.53, 3.55, 2.2], [2.64, 6.59, 0.39], [9.96, 5.29, 4.52], [4.07, 4.0, 9.03], [0.49, 7.1, 9.04], [1.9, 1.67, 1.08], [9.68, 8.63, 3.2], [6.44, 3.52, 2.44], [4.04, 1.01, 8.49], [4.73, 2.23, 0.55], [9.14, 7.82, 0.68], [6.82, 8.84, 1.35]], "Si": [[6.58, 4.92, 1.6], [8.93, 1.01, 0.43], [6.14, 9.67, 2.56], [1.67, 5.49, 1.04], [1.71, 2.96, 6.28], [10.32, 6.16, 5.85], [4.04, 2.74, 4.47]]}}, "density": {"method": "The volume that VASP's r²SCAN+rVV10 gave after the learned potential's quench.", "known_error": "It was 4% from the measured density (root mean square) in 45 oxide glasses and dense films.", "g_per_cm3": 3.67}, "thermal_conductivity": {"method": "Calculated by the harmonic theory of Allen and Feldman, in r²SCAN+rVV10 without spin, by our plane-wave PAW DFT code. That relaxed the cell's atoms again at its volume, to 0.003 eV/Å, and found its force constants by perturbation theory, at 500 eV and Γ. They were interpolated to 4×4×4 wavevectors, with the long-ranged forces of the Born charges. A mode's diffusivity sums its couplings to the others by the heat flux, and we gave that sum's delta function a Gaussian's standard deviation of 1.4 meV, which is four spacings of the lower half of the modes. The modes have Bose–Einstein statistics, and the structure is frozen at every temperature. Anharmonicity, the long free paths of sound waves, any electrons' heat and a film's interfaces are left out.", "known_error": "It usually reads low, and it failed its check on films. For about 55 bulk oxide glasses at room temperature, it gave a median 0.8 of the measured value, and 0.65 to 1.1 for eight in ten. About a quarter of those were measured as diffusivities, which we multiplied by our own heat capacities. For 19 oxide and nitride films the median was 0.8 too, but that range was 0.5 to 1.6, and it predicted the changes between one laboratory's films no better than assuming none. In–Zn and In–Ga–Zn oxides read 0.45 to 0.75, and no oxide of Hf or Zr could be checked. Other temperatures are nearly unchecked, and the cold values can be much lower still, as Si₃N₄'s was at 100 K.", "at_300_k_w_per_m_k": 0.997, "along_x_y_and_z_at_300_k_w_per_m_k": [1.14, 0.964, 0.891], "by_temperature_w_per_m_k": {"100 K": 0.437, "150 K": 0.648, "200 K": 0.803, "250 K": 0.915, "300 K": 0.997, "400 K": 1.1, "500 K": 1.17, "600 K": 1.2}}, "dielectric_response": {"method": "Perturbation theory in r²SCAN+rVV10 by our DFT code, on a shifted 2×2×2 mesh, with the ions' part from the harmonic modes at Γ. One soft mode can dominate that part in a cell.", "known_error": "These weren't themselves checked against measurements. In 356 oxide cells both constants were a median 2% above those of a method in VASP, whose static constant erred by about 25% against measured oxides. That one was 1.6 to 1.8 times too high for five of nine films with much La or Zr, and only 0.4 to 0.6 of the four highest measured constants, those of Nb₂O₅, SrTa₂O₆, LaLuO₃ and a bismuth borate.", "electronic_dielectric_constant": 2.93, "static_dielectric_constant": 9.87, "mean_born_charges_e": {"Al": 2.74, "La": 3.9, "O": -1.88, "Si": 3.15}}, "run_times": ["r²SCAN+rVV10 relaxation, perturbation theory with a field and Allen–Feldman sums in our DFT code (96 atoms): 376 s on 16 vCPUs (AMD EPYC)."]}